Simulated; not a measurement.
{"formula": "C10H19N2O4P", "space_group": "P2_1", "property": "effective masses", "method": {"name": "r²SCAN+rVV10 without spin–orbit coupling or phonons, as the bare bands' conductivity masses, averaged over each edge's carriers at 300 K", "program": "The DFT code and BoltzTraP2 26.3.1"}, "notes": ["A carrier's mass is the harmonic mean over directions.", "The distance to the next band is the least at one k-point, among the states within 0.1 eV of the edge.", "A density-of-states mass gives the effective density of states at 300 K, and can lie under the conductivity mass where a band isn't parabolic.", "Values are capped at 50 mₑ. A heavier mass is only rough, and the interpolation's noise can make it far too light.", "Coordinates of k are in the reciprocal axes of the conventional cell.", "The remaining notes are on the crystal's structure and ground state.", "In a crystal of molecules, the gap in r²SCAN+rVV10 was typically 35 to 45% narrower than by G₀W₀ in our tests."], "caution": "Some of these results are doubtful; see the notes after them.", "values": {"electron_mass_mₑ": 27, "electron_masses_by_direction_mₑ": {"along b": 10, "along a": "over 50", "normal to the ab plane": "over 50"}, "electron_density_of_states_mass_mₑ": 16, "effective_density_of_conduction_states_at_300_K_per_cm3": 1.7e+21, "conduction_bottom_at": "Γ", "distance_to_the_next_conduction_band_eV": 0.0, "hole_mass_mₑ": 20, "hole_masses_by_direction_mₑ": {"along b": 9.8, "along a": 20, "normal to the ab plane": "over 50"}, "hole_density_of_states_mass_mₑ": 14, "effective_density_of_valence_states_at_300_K_per_cm3": 1.3e+21, "valence_top_at": "near k = (0, 0.46, 0.08)", "distance_to_the_next_valence_band_eV": 0.0}, "structure": {"cell": {"a": 10.233, "b": 5.968, "c": 10.627, "beta": 103.05}, "sites": [["C", "2a", 0.0003, 0, 0.3547], ["C", "2a", 0.044, 0.2244, 0.31], ["C", "2a", 0.0526, 0.2119, 0.1673], ["C", "2a", 0.0942, 0.4357, 0.1227], ["C", "2a", 0.1766, 0.2994, 0.3957], ["C", "2a", 0.324, 0.7939, 0.6506], ["C", "2a", 0.3915, 0.5702, 0.6931], ["C", "2a", 0.4636, 0.8615, 0.1218], ["C", "2a", 0.4733, 0.5848, 0.8335], ["C", "2a", 0.4772, 0.4921, 0.6017], ["H", "2a", 0.0124, 0.5138, 0.5463], ["H", "2a", 0.033, 0.8504, 0.6866], ["H", "2a", 0.0474, 0.6726, 0.8918], ["H", "2a", 0.0941, 0.4426, 0.707], ["H", "2a", 0.0756, 0.8708, 0.3528], ["H", "2a", 0.1299, 0.8891, 0.1408], ["H", "2a", 0.1723, 0.298, 0.4973], ["H", "2a", 0.2037, 0.4687, 0.3715], ["H", "2a", 0.2366, 0.1514, 0.9359], ["H", "2a", 0.2563, 0.1853, 0.3843], ["H", "2a", 0.2561, 0.7787, 0.5555], ["H", "2a", 0.2666, 0.8542, 0.7189], ["H", "2a", 0.3144, 0.4437, 0.6951], ["H", "2a", 0.3984, 0.9223, 0.6439], ["H", "2a", 0.4042, 0.6257, 0.8957], ["H", "2a", 0.4367, 0.4071, 0.1439], ["H", "2a", 0.4172, 0.4792, 0.5032], ["H", "2a", 0.4427, 0.1121, 0.3987], ["H", "2a", 0.4776, 0.8281, 0.3711], ["P", "2a", 0.267, 0.1491, 0.0705], ["O", "2a", 0.0385, 0.6125, 0.1337], ["O", "2a", 0.2003, 0.4202, 0.0722], ["O", "2a", 0.3339, 0.8781, 0.0708], ["O", "2a", 0.4761, 0.1843, 0.8676], ["N", "2a", 0.1522, 0.0556, 0.143], ["N", "2a", 0.4153, 0.2406, 0.1466]], "relaxed_in": "r²SCAN+rVV10", "starting_structure": "a measured one from the Crystallography Open Database"}, "ground_state": {"method": "r²SCAN+rVV10", "program": "dft", "energy_above_hull_meV_per_atom": 173, "magnetic_order": "none"}, "notes_on_the_results": {"notes": ["Electrons, whose edge lies at Γ: 10.4 mₑ along b, 80 along a and 320 normal to the ab plane, with a harmonic mean of 26.8. Their density-of-states mass, with all bands and valleys, is 16.5 mₑ. At the edge's own wavevector, the next band lies 0.02 eV higher. Among the states within 0.1 eV of the edge, that vertical distance falls to zero.", "Holes, whose edge lies at a point near k = (0, 0.46, 0.08): 9.82 mₑ along b, 20.3 along a and 850 normal to the ab plane, with a harmonic mean of 19.7. Their density-of-states mass, with all bands and valleys, is 14.0 mₑ. At the edge's own wavevector, the next band lies 0.01 eV lower. Among the states within 0.1 eV of the edge, that vertical distance falls to zero.", "HSE06 puts the conduction bottom at zone-boundary point k = (0.5, 0, 0), so the electrons' masses may differ from these.", "HSE06 puts the valence top at zone-boundary point k = (0, 0.5, 0), so the holes' masses may differ from these.", "The remaining notes are on the crystal's structure and ground state.", "Its volume ends 8% smaller than in the measured structure from which it began. The calculation leaves out thermal and zero-point expansion."], "on_the_method": {"known_error": "We have no test on crystals of molecules or on bands as narrow as its electrons' and holes', whose masses depend strongly on the functional, and whose real carriers often hop as small polarons."}}, "run_times": {"this_property": ["r²SCAN+rVV10 single point with band energies, 5 runs (72 atoms, 18 k-points): from 19 s (bands at 2 k-points) to 3.6 min (bands at 320 k-points) on 16 vCPUs, summing to 7.9 min.", "BoltzTraP2, band interpolation and Boltzmann transport (72 atoms, 10 bands, 110 irreducible k-points): 3 s on 4 vCPUs (AMD EPYC).", "Together these used 2.1 vCPU-hours."]}}